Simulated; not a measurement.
{"film": "amorphous In–Ga–Zn oxide (In:Ga:Zn = 1:1:2)", "defect": "an oxygen vacancy", "method": "Plane-wave PAW DFT in VASP 6.6.1, with the potentials In_d, Ga_d_GW, Zn, O and H, at 450 eV, in a periodic amorphous cell of about 72 metal atoms, made self-consistent at the one k-point (¼, ¼, ¼). Each run begins with a rough one in PBEsol, which in a charged cell gives a BRMIX warning, as it starts from neutral atoms. Every run is a single point at a structure that r²SCAN relaxed in our DFT code, in a cell that a learned potential had quenched. A defect's structure is a minimum from a search about one site. It needn't be the lowest there, nor its charge the stable one. The cell has one defect for about 100 O, and a uniform background cancels any charge. Its O are matched to the perfect film's by the least movement, which also names any vacant site, and a distance from the defect is from the nearest of that site and its H. r²SCAN and LAK are meta-GGAs, and HSE06 is a screened hybrid. A quadrupole coupling, as NMR sees it, is C_Q = eQV_zz/h, where V_zz is the largest principal value in size of the electric field gradient at the nucleus, with the atoms at rest and no spin. η is that tensor's asymmetry, from 0 to 1, and near 1 the sign of C_Q means little. Q is 2.85783 for ²H, −25.58 for ¹⁷O, 772 for ¹¹⁵In, 107 for ⁷¹Ga and 122 for ⁶⁷Zn, in mb (Pyykkö, Mol. Phys. 116, 1328, 2018), the last good to 8%. The cores are frozen, so their polarisation is left out. The atoms described are any H, any hydroxyl's O, the nearest metal to any H on metal and, where electrons are trapped, the nearby metal or pair of metals whose spheres gain most s electrons in r²SCAN. Beside an H, those must also match the metals that hold the electrons in our DFT code. If that leaves no O or no metal, the most changed one is added, which is that within 4 Å whose 1s level the defect moves most, up or down. In, Ga and Zn count as bonded to O within 2.65, 2.35 and 2.5 Å, and to H within 2.45, 2.2 and 2.25, and H to O within 1.3.", "film's_making": "The film is modelled by 8 cubic, periodic and stoichiometric cells of 162 atoms, with no surface and no hydrogen of their own. A learned potential cooled each from a melt, at 30 K/ps from 1,900 to 700 K, at no pressure. Most compositions were cooled more slowly, but those like this one then tend to crystallise. r²SCAN relaxed the cells to zero pressure, though a cube keeps a shear stress of about 1 GPa, and aged them: it put a vacancy (neutral, and +2) or a proton at each O, or a hydride beside each metal atom, relaxed, undid that and relaxed again, and kept any form that was over 0.04 eV lower with no O–O or metal–metal bond. A wider search can still find lower ones. A sputtered or ALD film isn't made so, and its structure may differ.", "known_errors": "Against PySCF's r²SCAN with all electrons in 11 small molecules, the gradients at In, Ga and Zn were on average 10 to 12% too small with the usual potentials, and 2 to 4% with semicore ones, which free the next s and p shells. With either they were about 4% too small at O, and 3% too large at H. In four cells of amorphous InGaZnO₄, semicore potentials raised In's by 10%, Ga's by 9% and Zn's by 4%. No value here is corrected for that. In five defects' cells with the usual potentials, a cutoff of 600 eV or four k-points moved an element's in r²SCAN by under 1% on average. No larger cell was tried, and no second code has repeated a film.", "lab_check": "Against seven measured couplings of Zn, Ga and O in crystalline oxides and hydroxides, r²SCAN's median miss was 20%, which misses our bar of 15%, LAK's 20% and HSE06's 18%. r²SCAN's were 20 to 26% too small at three Ga, 43% at the one Zn, and up to 17% too large at three O. With semicore potentials, which we tried afterwards, its median miss was 18%. We found none at In or H, or in a film.", "series": "Quadrupole couplings: oxygen vacancies in amorphous In–Ga–Zn oxide (In:Ga:Zn = 1:1:2)", "cell": {"name": "cell 5, site 81", "atoms_with_no_defect": "In18 Ga18 Zn36 O90", "side_Å": 12.83, "film's_density_g/cm³": 5.67}, "charge": "+2", "metals_about_the_vacant_site_in_the_perfect_film": "Zn4", "atoms_within_4_Å_of_the_defect_or_described_below,_by_their_numbers_in_this_cell,_xyz_in_Å": "the vacant site: 0.00 0.00 0.00; Zn 42: 1.65 -0.14 0.88; O 148: 1.57 -0.16 -1.31; Zn 38: -1.12 1.03 1.64; Zn 53: 0.06 -0.12 -2.37; O 150: 0.56 0.16 2.49; O 156: -2.56 0.19 0.60; O 157: -0.74 -1.82 -1.81; Zn 36: 0.31 -2.66 -0.20; Zn 37: -2.43 -1.09 -1.03; O 99: 2.09 -1.96 0.62; O 98: -0.37 -2.35 1.72; O 76: 2.47 1.59 0.59; O 80: -0.57 2.82 1.58; Ga 19: -0.79 -1.16 3.14; In 10: 1.22 3.31 0.58; O 84: 0.64 3.26 -1.40; O 83: -0.89 1.16 -3.35; In 11: 3.06 1.30 -1.54; O 93: -1.96 0.31 3.29; In 14: 3.13 -2.03 -1.25", "nuclei": [{"nucleus": "¹⁷O of atom 150", "is": "the most changed O within 4 Å", "neighbours_(and_how_many_O_each_metal_has)": "Zn at 1.97 Å (4 O), Zn at 1.97 Å (4 O), Ga at 2.00 Å (5 O), Zn at 2.08 Å (4 O)", "from_the_defect_Å": 2.56, "in_the_perfect_film": "Ga at 1.84 Å (4 O), Zn at 1.91 Å (4 O), Zn at 1.93 Å (4 O)", "moved_from_there_Å": 0.75, "in_the_perfect_film_in_r²SCAN": {"C_Q_MHz": 4.4, "η": 0.42}, "C_Q_MHz": {"r²SCAN": 3.42, "LAK": 3.28, "HSE06": 3.49}, "η": {"r²SCAN": 0.36, "LAK": 0.4, "HSE06": 0.34}}, {"nucleus": "⁶⁷Zn of atom 53", "is": "the most changed metal within 4 Å", "neighbours": "O at 1.85, 1.87 and 1.96 Å; nearest metal Zn at 2.94 Å", "from_the_defect_Å": 2.37, "in_the_perfect_film": "O at 1.92, 1.95, 1.98 and 2.00 Å; nearest metal Zn at 2.73 Å", "moved_from_there_Å": 0.56, "in_the_perfect_film_in_r²SCAN": {"C_Q_MHz": 24.0, "η": 0.61}, "C_Q_MHz": {"r²SCAN": 51.6, "LAK": 52.5, "HSE06": 52.5}, "η": {"r²SCAN": 0.46, "LAK": 0.44, "HSE06": 0.5}}], "other_atoms_within_4_Å": {"columns": "the atom (and its neighbours), its distance from the defect in Å, C_Q in MHz in the perfect film in r²SCAN, the same here in r²SCAN, LAK and HSE06, and η here in r²SCAN", "rows": ["Zn 42 (4 O) 1.88 17.1 41.8 42.7 42.1 0.47", "O 148 (In2Zn2) 2.05 -2.20 1.51 1.28 1.64 0.55", "Zn 38 (4 O) 2.24 26.4 28.1 28.5 28.4 0.67", "O 156 (Zn4) 2.64 -0.83 -1.76 -1.83 -1.73 0.87", "O 157 (GaZn3) 2.67 -2.88 -2.85 -2.80 -2.92 0.80", "Zn 36 (5 O) 2.68 -14.3 14.7 15.0 14.8 0.80", "Zn 37 (4 O) 2.86 22.5 21.1 21.4 21.3 0.87", "O 99 (InZn3) 2.93 -2.27 1.84 1.86 1.79 0.56", "O 98 (InGaZn2) 2.94 -3.03 -3.06 -2.95 -3.13 0.60", "O 76 (In3Zn) 3.00 -0.81 0.92 0.85 0.96 0.70", "O 80 (InGaZn2) 3.29 2.85 2.52 2.43 2.59 0.84", "Ga 19 (5 O, was 4 O) 3.44 -8.8 -15.8 -15.9 -16.5 0.76", "In 10 (5 O) 3.57 -181 -179 -178 -190 0.65", "O 84 (InGaZn) 3.61 5.70 5.85 5.47 6.10 0.45", "O 83 (Zn4) 3.65 1.59 2.74 2.57 2.83 0.74", "In 11 (5 O) 3.66 -251 207 207 221 0.66", "O 93 (GaZn3) 3.84 3.51 2.91 2.78 2.96 0.79", "In 14 (6 O, was 5 O) 3.94 229 247 244 258 0.88"]}, "run_times": ["r²SCAN ground state, with core levels and field gradients, in VASP, 2 runs (161 to 162 atoms): 559 to 780 s each on 16 vCPUs (AMD EPYC).", "LAK ground state, with core levels and field gradients, in VASP (161 atoms): 720 s on 16 vCPUs (Intel Xeon).", "HSE06 ground state, with core levels and field gradients, in VASP (161 atoms): 4,348 s on 16 vCPUs (AMD EPYC)."]}